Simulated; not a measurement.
{"step": "HCN* → CN* + H*", "face": "tetragonal WSi₂(112)", "about": "Part of a network of reactions for the thermal atomic layer deposition of WSi2 on itself. The slab was cut from the crystal at rev-vdW-DF2's lattice (a = 3.226, c = 7.858 Å), and is 8.4 Å thick, with its lowest 57% of atoms held and Si outermost. In rev-vdW-DF2 it had the lowest surface energy of 19 endings of 9 low-index faces that aren't polar, each in its smallest cell, at chemical potentials midway between those of the film's equilibria with its two neighbouring solids. In rev-vdW-DF2's tests of this slab with Cl, CO and an adatom, a finer k-mesh than the energies' moved an energy of adsorption by up to 0.005 eV (0.3%), a wider cell (where the site was the same) by 0.04 eV (2.4%), and more held layers by 0.09 eV (5.5%), where the percentages are of those energies' mean size. Its outer atoms shift off their symmetric places, in patterns that lie within 0.02 eV a cell of one another. The film is taken to be this form of the crystal, though it may grow in another, or be amorphous.", "method": "Plane-wave PAW DFT in our DFT code. rev-vdW-DF2 made the structures and vibrations, from starts that learned potentials proposed, and r²SCAN+rVV10, optB88-vdW and RPBE are single points on those structures. optB88-vdW is close kin to rev-vdW-DF2, so their agreement shows little, and RPBE has no dispersion, so it binds large fragments too weakly. A star marks what is adsorbed. Each fragment is alone in its cell on a clean face, where a film that grows is crowded and rough. Energies are electronic, with no zero-point energy unless they say so. The slab is W24Si60, with its lowest 48 atoms held, in a cell of 1.24 nm² by 25 Å, with a dipole correction. Its k-mesh is 2×2 shifted for structures and 3×3 for energies, which are extrapolated from a Gaussian smearing of 0.2 eV. Each energy had a search for lower electronic states. rev-vdW-DF2's also tested for a magnet, and the other methods have spin only where it found one. Wavenumbers are with the slab held still, so by the reduced mass the stretch of a bond to one of its atoms is too low, by up to about half where that atom is much the lighter. Reactants and products are each at their lowest found, and apart, from runs that aren't among those timed here. Free molecules and solids were relaxed in rev-vdW-DF2 too, in cells and meshes of their own, and each method has one cutoff for them and the slab. Atoms count as bonded within 1.22 times the sum of their covalent radii plus 0.1 Å, and hollows of different stacking aren't told apart.", "search": "The learned potential PET-MAD began 18 scans and 40 guesses with the bonds half made, and refined the lowest, which it also tried at 24 other places. Another learned potential climbed from 32 copies of the lowest tops. DFT tried 2 of the lowest paths, and a lower one may exist. Moves between sites and conformers are taken to be faster than the step. One calculator jumped between all these structures, which is the likely cause of any warning on its trajectory's energy.", "known_errors": ["Against 15 barriers of small molecules on Ru, Rh, Ir and NiAl, derived from measurements (three are those of functionals that match molecular beams, one of them RPBE), the mean absolute error was 0.41 eV (46% of the mean size) in rev-vdW-DF2, 0.50 (55%) in r²SCAN+rVV10, 0.35 (39%) in optB88-vdW and 0.16 (18%) in RPBE. On average rev-vdW-DF2 put the 7 from the gas 0.56 eV (77%) too low, the 5 splittings on the surface 0.29 eV (31%) too low and the 3 recombinations 0.28 eV (22%) too high. In rev-vdW-DF2, 29 differences between them of over 0.2 eV (0.87 on average) were 58% off, and 86% had the right sign. So rev-vdW-DF2 missed our pass mark (0.2 eV and 25%, with differences under 50% off and 85% right in sign). RPBE met it. Trends between faces are barely tested. No measured case had a halogen, a precursor or a large ligand, or was on Mo or a silicide.", "A random 162 steps were searched again on PET-MAD alone, about three times as hard and from another seed. In rev-vdW-DF2 its top was over 0.1 eV lower (about 14% of a typical barrier) in 24, and that much higher in 11. Only 10 of the lower ones were converged saddles that lead to the products, and those were at most 0.5 eV lower.", "As a test of the program alone, VASP made r²SCAN+rVV10 single points on the same structures for 1099 steps of smaller fragments without spin. Its barriers differed from our DFT code's by a mean 0.004 eV (0.6% of their mean size), and by at most 0.03."], "outcome": "The top is a saddle that was converged on DFT's forces, with a negative curvature along its mode. DFT relaxations from its two sides gave the structures before and after it. Those could stop at 0.05 eV/Å, so either may be a shelf and no true minimum.", "top_above_the_reactants_eV": {"rev-vdW-DF2": 1.32, "r²SCAN+rVV10": 1.39, "optB88-vdW": 1.33, "RPBE": 1.1, "range": "0.29 eV, 23% of their mean size (0.07 eV without RPBE)"}, "top_above_the_free_molecule_eV": {"rev-vdW-DF2": -0.27, "r²SCAN+rVV10": -0.38, "optB88-vdW": -0.19, "RPBE": 0.28, "range": "0.66 eV, 236% of their mean size (0.19 eV without RPBE)", "signs": "differ, but only by RPBE's"}, "reaction_energy_eV": {"rev-vdW-DF2": 0.09, "r²SCAN+rVV10": 0.04, "optB88-vdW": -0.04, "RPBE": -0.43, "range": "0.52 eV, 347% of their mean size (0.13 eV without RPBE)", "signs": "differ"}, "rates": {"about": "By transition-state theory, at kT/h over the highest in free energy of the top and the two sides, with no tunnelling, diffusion or count of equivalent paths. Where two fragments meet, a constant is per site, and is to be multiplied by both coverages. The adsorbate's atoms vibrate harmonically on a rigid slab, with imaginary modes and those under 50 cm⁻¹ raised to that, which understates the entropy of what is loosely bound.", "°C": [200, 300, 400], "forward": {"rev-vdW-DF2_zero_point_change_to_the_top_eV": -0.17, "rev-vdW-DF2_prefactor_over_the_top_at_300_°C_per_s": "2.8e+13", "log10_rate_constant_per_s": {"rev-vdW-DF2": [1.1, 3.3, 4.9], "r²SCAN+rVV10": [0.4, 2.8, 4.4], "optB88-vdW": [1.0, 3.2, 4.8], "RPBE": [3.5, 5.3, 6.6], "range": [3.1, 2.5, 2.2], "range_without_RPBE": [0.7, 0.5, 0.5]}}, "backward": {"rev-vdW-DF2_zero_point_change_to_the_top_eV": -0.06, "rev-vdW-DF2_prefactor_over_the_top_at_300_°C_per_s": "4.5e+11", "log10_rate_constant_per_s": {"rev-vdW-DF2": [-0.9, 1.3, 2.8], "r²SCAN+rVV10": [-2.1, 0.3, 2.0], "optB88-vdW": [-2.3, 0.1, 1.8], "RPBE": [-4.0, -1.3, 0.6], "range": [3.1, 2.6, 2.2], "range_without_RPBE": [1.4, 1.2, 1.0]}}, "from_the_gas": {"about": "Of an ideal gas that is trapped at every collision, and then either leaves or takes this step, on 15 sites a nm².", "collisions_per_site_and_s_at_10_Pa": [16000.0, 14000.0, 13000.0], "log10_chance_per_collision": {"rev-vdW-DF2": [-0.3, -0.7, -1.0], "r²SCAN+rVV10": [0.0, -0.1, -0.4], "optB88-vdW": [-0.9, -1.3, -1.6], "RPBE": [-5.9, -5.5, -5.1], "range": [5.9, 5.4, 4.7], "range_without_RPBE": [0.9, 1.2, 1.2]}}}, "in_rev-vdW-DF2": {"apart": {"HCN*": "C to 1 Si and 1 W; N to 2 Si and 1 W", "CN*": "C to 1 Si", "H*": "H to 1 Si"}, "along_the_path": {"before": {"eV_against_the_top_on_the_structures_mesh": -0.73, "parting_C1–H2_Å": 1.11, "bonded": "C to 1 Si and 1 W; N to 1 Si"}, "top": {"eV_against_the_top_on_the_structures_mesh": 0.0, "parting_C1–H2_Å": 1.55, "bonded": "C to 1 Si and 1 W; H to 1 Si; N to 1 Si"}, "after": {"eV_against_the_top_on_the_structures_mesh": -1.03, "parting_C1–H2_Å": 3.09, "bonded": "C to 1 Si and 1 W; H to 1 Si; N to 1 Si"}}, "at_the_top": {"bonds_to_the_slab_Å": {"C1–Si(s)": [2.13], "C1–W(s)": [2.14], "H2–Si(s)": [1.76], "N3–Si(s)": [1.85]}, "own_bonds_Å": {"C1–N3": 1.25}, "bader_charge_e": -1.35, "bader_charges_e": {"C1": 0.36, "H2": -0.25, "N3": -1.47}, "work_function_eV": {"clean": 4.63, "with_it": 4.88}, "d_band_centre_of_the_bonded_atoms_when_clean_eV": -0.31, "largest_move_of_a_slab_atom_Å": 0.19, "wavenumbers_cm-1": "1219i 157 303 372 435 574 796 1260 1571", "structure_Å": "C1 0.00 0.00 0.91; H2 1.04 1.01 1.46; N3 -0.63 -0.79 1.64; W(s) 0.12 0.32 -1.20; Si(s) -1.22 -1.52 0.05; Si(s) 1.97 1.77 0.17"}}, "notes": ["No barrier was sought between the gas and its adsorbed state."], "doubts": ["Some of these results are doubtful; see the notes after them."], "notes_on_the_results": {"doubts": ["HCN* moves distant atoms of the slab by up to 0.54 Å, so its energy may include a change of the face itself."]}, "run_times": ["a search for a fragment's poses with the learned potential PET-MAD (87 atoms): 136 s on 16 vCPUs (AMD EPYC).", "a search for a step's saddles with the learned potential PET-MAD (87 atoms): 461 s on 16 vCPUs (AMD EPYC).", "rev-vdW-DF2 search for a saddle and its ends in our DFT code, with the learned potential PET-MAD choosing the steps (87 atoms): 416 s on 16 vCPUs (AMD EPYC).", "rev-vdW-DF2 relaxation of a slab in our DFT code (84 atoms): 26 s on 16 vCPUs (AMD EPYC).", "rev-vdW-DF2 single point on a slab in our DFT code, with a search for lower electronic states, 3 runs (84 to 87 atoms): 16 to 239 s each on 16 vCPUs (AMD EPYC).", "r²SCAN+rVV10 single point on a slab in our DFT code, with a search for lower electronic states, 2 runs (84 to 87 atoms): 82 to 139 s each on 16 vCPUs (AMD EPYC).", "optB88-vdW single point on a slab in our DFT code, with a search for lower electronic states, 2 runs (84 to 87 atoms): 29 to 45 s each on 16 vCPUs (AMD EPYC).", "RPBE single point on a slab in our DFT code, with a search for lower electronic states, 2 runs (84 to 87 atoms): 19 to 94 s each on 16 vCPUs (AMD EPYC, Intel Xeon).", "searches for saddles and their ends with a learned potential, and not DFT (87 atoms): 18 s on one shared H100.", "rev-vdW-DF2 force constants of an adsorbate by finite differences in our DFT code (87 atoms): 317 s on 16 vCPUs (AMD EPYC)."]}